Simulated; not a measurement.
{"formula": "Mg4Se3S", "space_group": "R3m", "property": "lattice thermal conductivity", "of": {"temperature_K": 600}, "method": {"name": "the phonons' Boltzmann equation with three-phonon, four-phonon and isotope scattering, and wave-like tunnelling between branches, on forces from r²SCAN+rVV10", "program": "The DFT code, phono3py 4.13 and FourPhonon 1.3, with our own scripts for the force constants", "known_error": "In our tests near 300 K, some in PBEsol, crystals that were too anharmonic for this method or had imaginary modes came out at 0.3 to 4 times the measured value."}, "notes": ["Se and S are ordered here on sites with like surroundings, over which a real sample may mix them at random. The conductivity is the ordered model's. Scattering by disorder is left out, so the disordered alloy's may be several times lower, above all where it mixes unlike masses.", "An element's sites are numbered in the order in which the structure lists them.", "Wavevectors q are in the reciprocal axes of the conventional cell.", "The remaining notes are on the crystal's structure and ground state.", "The gap in r²SCAN+rVV10 is typically 20 to 30% too narrow, by our tests."], "caution": "Some of these results are doubtful; see the notes after them.", "structure": {"cell": {"a": 4.14, "c": 40.621}, "sites": [["Mg", "3a", 0, 0, 0], ["Mg", "3a", 0, 0, 0.2483], ["Mg", "3a", 0, 0, 0.4965], ["Mg", "3a", 0, 0, 0.7447], ["Se", "3a", 0, 0, 0.1851], ["Se", "3a", 0, 0, 0.4334], ["Se", "3a", 0, 0, 0.9368], ["S", "3a", 0, 0, 0.6845]], "relaxed_in": "r²SCAN+rVV10", "starting_structure": "a calculated one from the Materials Project"}, "values": {"conductivity_W_per_m_K": null}, "ground_state": {"method": "r²SCAN+rVV10", "program": "dft", "energy_above_hull_meV_per_atom": 39, "magnetic_order": "none"}, "notes_on_the_results": {"notes": ["The conductivity isn't settled, since in displacements as large as thermal motion's at 600 K the cubic forces are 30.5% of the harmonic ones, and we trust force constants of the lattice at rest only up to 30%. Its phonons' widths are on average 2.1% of their frequencies. The fitted force constants give no imaginary phonon.", "The solution itself came to 7.06 W/(m K), as a mean over directions. That and the figures below may be far off, and count as no values. In our tests, crystals that were too anharmonic mostly came out at 0.4 to 0.9 times their measured conductivities, but CuI at 4 times. The force constants were fitted to the forces in 170 randomly displaced supercells, with Born charges found by perturbation theory with r²SCAN.", "By direction, the solution came to 7.89 W/(m K) in the plane of a and b, and 5.40 along c.", "The heat capacity is 1.61 MJ/(m³ K). In displacements as large as classical thermal motion's, the cubic forces are 31% of the harmonic ones. The strongest bonds set that figure, which says little of a loosely held atom. Over all the modes, most of which carry little heat, the phonons' widths are on average 2.1% of their frequencies, and would be 1.0% without four-phonon scattering. Four-phonon collisions make 25% of the scattering of those that carry the heat.", "Half of the heat is carried by phonons below 57 cm⁻¹, and nine tenths below 115, in a spectrum that reaches 396 and whose widest gap runs from 238 to 276. Half is carried by free paths of over 32 nm, in modes that hold 2.6% of the heat capacity. Half is carried by phonons that are faster than 2.5 km/s, and half by those that live longer than 12 ps. These medians follow whichever modes still carry the heat, so more scattering can raise them.", "By frequency, in steps of 20 cm⁻¹ from zero, the shares of the heat are 9, 23, 22, 18, 12, 7, 4 and 2%, with 3% above 160. By branch, counted from the lowest at each wavevector, the first 6 carry 16, 23, 17, 7, 7 and 7%, and the other 18 together 24%.", "These are the 8 modes with the largest shares of the heat on this mesh of 1,521 wavevectors, each with its number of equivalent wavevectors, its frequency, speed and lifetime, and their joint share: branch 3 at q = (1/13, 0, 0), ×6, 38 cm⁻¹, 5.2 km/s, 41 ps, 3.0%; branch 3 at q = (0, 1/13, 1/3), ×6, 37 cm⁻¹, 4.8 km/s, 41 ps, 2.2%; branch 2 at q = (0, 1/13, 1/3), ×6, 22 cm⁻¹, 2.7 km/s, 110 ps, 1.9%; branch 2 at q = (1/13, 0, 0), ×6, 18 cm⁻¹, 2.6 km/s, 100 ps, 1.9%; branch 3 at q = (1/13, 0, 1/3), ×6, 42 cm⁻¹, 5.0 km/s, 31 ps, 1.9%; branch 3 at q = (0, 0, 1/3), ×2, 15 cm⁻¹, 5.5 km/s, 190 ps, 1.6%; branch 1 at q = (0, 1/13, 1/3), ×6, 20 cm⁻¹, 2.7 km/s, 71 ps, 1.2%; branch 1 at q = (1/13, 0, 0), ×6, 16 cm⁻¹, 2.5 km/s, 67 ps, 1.2%. The modes nearest Γ also stand for the longer waves that the mesh misses, so their shares, and those of the lowest frequencies, depend on the mesh. The four-phonon rates are sampled at random, so the lifetime and share of a mode that is scattered mostly that way can be far off.", "It would be 39% higher without four-phonon scattering, 2% higher with one isotope of each element, and 3% lower by relaxation times, which treat every collision as resisting the flow. Tunnelling between modes gives 3% of it, or 0.18 W/(m K), which is left out of the shares of the heat above. Our own correction for the longest sound waves, which phono3py's mesh samples poorly, gives 7% of the conductivity. In grains of 100 nm, whose walls scatter every phonon, it is 4.75 W/(m K), or 67% as much. That includes 0.16 W/(m K) of tunnelling, which was calculated again with the walls' scattering added to the modes' widths. Of the heat in those grains, tunnelling aside, half is carried below 69 cm⁻¹ and nine tenths below 133, and the lowest three branches carry 44%. With tunnelling, the conductivity within such a grain is 5.46 W/(m K) along a, 5.46 along b and 3.32 along c.", "By the fitted force constants, the lowest optical mode at Γ is 43 cm⁻¹, moving the atoms mostly perpendicular to c, with 75% of its kinetic energy on Se (38% on Se2 and 35% on Se3) and 24% on Mg (12% on Mg4 and 11% on Mg2); and the lowest mode of the waves that double the cell, at q = (0, 0, 3/2), is 26 cm⁻¹, moving the atoms mostly perpendicular to c, with 76% of its kinetic energy on Se (41% on Se1 and 23% on Se2) and 24% on Mg (13% on Mg3). Under 40 cm⁻¹ the fit can be off by tens of cm⁻¹, and can hide a weak instability. A mode can be low because its atoms are heavy, so these shares needn't show which atom is held most loosely.", "A separate calculation of its harmonic spectrum, by frozen waves, found no imaginary mode at its own wavevectors.", "The remaining notes are on the crystal's structure and ground state.", "Another structure of this formula, one from Alexandria in space group Pmn2_1, lies 11 meV per atom below the crystal."]}, "run_times": {"this_property": ["Drawing of randomly displaced supercells: 2 s on 4 vCPUs (Intel Xeon).", "r²SCAN+rVV10 single point, 90 runs: from 12 s (24 atoms, 16 k-points) to 2.0 min (32 atoms, 12 k-points) on 4 vCPUs, summing to 50 min.", "r²SCAN+rVV10 single point, 83 runs: from 6 s (32 atoms, 2×2×2 k-mesh) to 29 s (40 atoms, 24 k-points) on 16 vCPUs, summing to 18 min.", "r²SCAN+rVV10 single point (40 atoms, 24 k-points): 3 s on one H100 GPU.", "r²SCAN DFPT permittivity and Born charges with their ground state (8 atoms, 64 k-points, further k-points of its own for the field's response): 38 s on 4 vCPUs (Intel Xeon 6975P-C).", "phono3py and FourPhonon, phonon Boltzmann transport with three-phonon scattering and randomly sampled four-phonon processes, after a fit of force constants to given forces (8 atoms, 1,521 three-phonon q-points): 3.1 min on 16 vCPUs (Intel Xeon).", "Together these used 9.0 vCPU-hours and 3 s of an H100."]}}